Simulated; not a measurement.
{"formula": "YCu4Al8", "space_group": "I4/mmm", "property": "phonon spectrum", "method": {"name": "harmonic phonons by finite displacements in r²SCAN", "program": "The DFT code for the forces and phonopy 4.13 for the interpolation, with our own scripts for the force constants and sums", "known_error": "In our tests on crystals that r²SCAN makes metals without moments, the entropy at 298 K was typically 2% from the measured one and at worst 13% too low (13 crystals), the highest optical frequency at Γ, without any longitudinal shift, typically 4% and at worst 14% (14), and the zone's boundary wasn't tested."}, "notes": ["The force constants are from frozen waves at 8 distinct wavevectors, on a superlattice that is at least 17 Å across.", "The electrons are smeared by 0.15 eV, which weakens any anomaly that comes from the Fermi surface.", "The sums over the modes are given whether or not the crystal survives to each temperature, and leave out anharmonicity, thermal expansion and the electrons' part.", "The k-points can move a metal's low modes far: in our tests a denser mesh raised one by half in one metal, and made a large imaginary one real in another.", "An instability that the Fermi surface causes between the calculated wavevectors could be missed, as could a weak one to a uniform strain.", "The Debye temperature is that of a Debye spectrum with the same mean frequency, and can lie far from the usual one, which rests on the sound waves.", "The dispersion's lines are in the reciprocal axes of the conventional cell, and run from Γ up to the wave that doubles the primitive cell. A point with * is interpolated, which is least sure for the lowest branches, and can make a real mode imaginary.", "Wavevectors q are in the reciprocal axes of the conventional cell. After ≡ comes the shortest equivalent one."], "values": {"has_imaginary_modes": false, "highest_frequency_cm-1": 388, "optical_frequencies_at_gamma_cm-1": [89, 120, 141, 142, 143, 143, 149, 149, 154, 159, 161, 161, 177, 178, 192, 203, 203, 216, 216, 233, 252, 252, 253, 295, 296, 299, 299, 312, 312, 314, 318, 341, 355, 355, 355, 388], "frequencies_at_zone_boundary_cm-1": {"q = (1/2, 1/2, 0)": [80, 85, 96, 98, 118, 129, 129, 135, 142, 143, 149, 152, 158, 158, 163, 177, 186, 187, 208, 216, 226, 229, 233, 237, 247, 255, 263, 288, 295, 307, 308, 315, 321, 325, 344, 347, 356, 363, 380], "q = (0, 0, 1) ≡ (1, 0, 0)": [96, 96, 108, 119, 129, 129, 132, 132, 132, 134, 134, 146, 155, 163, 182, 187, 187, 192, 192, 203, 214, 231, 241, 248, 248, 256, 281, 292, 292, 304, 315, 316, 316, 329, 339, 339, 345, 348, 385], "q = (1/2, 0, 1/2)": [108, 109, 114, 119, 120, 131, 132, 132, 141, 144, 146, 159, 164, 167, 168, 186, 186, 194, 208, 221, 222, 223, 233, 247, 251, 253, 266, 276, 284, 292, 299, 301, 307, 326, 344, 355, 358, 363, 384]}, "dispersion_cm-1": {"(ζ, 0, 0)": {"ζ = 0": [0, 0, 0, 89, 120, 141, 142, 143, 143, 149, 149, 154, 159, 161, 161, 177, 178, 192, 203, 203, 216, 216, 233, 252, 252, 253, 295, 296, 299, 299, 312, 312, 314, 318, 341, 355, 355, 355, 388], "ζ = 1/2*": [67, 72, 93, 114, 118, 124, 138, 139, 140, 140, 144, 147, 151, 167, 172, 179, 180, 190, 197, 213, 215, 239, 241, 245, 248, 251, 258, 298, 300, 306, 312, 314, 315, 324, 339, 351, 353, 358, 383], "ζ = 1": [96, 96, 108, 119, 129, 129, 132, 132, 132, 134, 134, 146, 155, 163, 182, 187, 187, 192, 192, 203, 214, 231, 241, 248, 248, 256, 281, 292, 292, 304, 315, 316, 316, 329, 339, 339, 345, 348, 385]}, "(ζ, ζ, 0)": {"ζ = 0": [0, 0, 0, 89, 120, 141, 142, 143, 143, 149, 149, 154, 159, 161, 161, 177, 178, 192, 203, 203, 216, 216, 233, 252, 252, 253, 295, 296, 299, 299, 312, 312, 314, 318, 341, 355, 355, 355, 388], "ζ = 1/4*": [48, 53, 86, 91, 119, 130, 138, 140, 142, 143, 150, 150, 157, 162, 165, 176, 177, 191, 209, 209, 216, 225, 242, 245, 247, 252, 273, 292, 299, 309, 310, 315, 316, 320, 343, 350, 355, 361, 384], "ζ = 1/2": [80, 85, 96, 98, 118, 129, 129, 135, 142, 143, 149, 152, 158, 158, 163, 177, 186, 187, 208, 216, 226, 229, 233, 237, 247, 255, 263, 288, 295, 307, 308, 315, 321, 325, 344, 347, 356, 363, 380]}, "(0, 0, ζ)": {"ζ = 0": [0, 0, 0, 89, 120, 141, 142, 143, 143, 149, 149, 154, 159, 161, 161, 177, 178, 192, 203, 203, 216, 216, 233, 252, 252, 253, 295, 296, 299, 299, 312, 312, 314, 318, 341, 355, 355, 355, 388], "ζ = 1/2*": [97, 97, 114, 124, 129, 130, 130, 136, 144, 144, 144, 162, 163, 163, 177, 181, 181, 185, 212, 220, 220, 236, 236, 237, 240, 258, 275, 275, 298, 298, 303, 303, 304, 306, 349, 351, 351, 359, 386], "ζ = 1": [96, 96, 108, 119, 129, 129, 132, 132, 132, 134, 134, 146, 155, 163, 182, 187, 187, 192, 192, 203, 214, 231, 241, 248, 248, 256, 281, 292, 292, 304, 315, 316, 316, 329, 339, 339, 345, 348, 385]}}, "density_of_states": {"bin_width_cm-1": 20, "percent_of_modes": [0, 0, 0, 1, 3, 7, 11, 12, 4, 8, 7, 6, 8, 3, 7, 8, 2, 9, 1, 3]}, "mean_frequency_cm-1": 220, "mean_frequency_by_element_cm-1": {"Y": 151, "Cu": 152, "Al": 262}, "debye_temperature_of_the_mean_frequency_K": 422, "widest_gap_cm-1": 15, "branch_groups": [{"branches": 38, "range_cm-1": [0, 365], "kinetic_energy_percent": {"Al": 61, "Cu": 31}}, {"branches": 1, "range_cm-1": [380, 388], "kinetic_energy_percent": {"Al": 94}}], "zero_point_energy_meV_per_atom": 40.9, "vibrational_free_energy_meV_per_atom": {"50 K": 41, "100 K": 39, "200 K": 25, "298 K": 2, "600 K": -110, "1000 K": -317}, "vibrational_entropy_J_per_K_mol_atoms": {"50 K": 1.4, "100 K": 6.9, "200 K": 18.3, "298 K": 26.8, "600 K": 43.3, "1000 K": 55.8}, "isochoric_heat_capacity_J_per_K_mol_atoms": {"50 K": 4.0, "100 K": 12.2, "200 K": 20.0, "298 K": 22.5, "600 K": 24.3, "1000 K": 24.7}, "isochoric_specific_heat_at_298_K_J_per_g_K": 0.523, "mean_on_site_force_constant_N_per_m": {"Y": 129, "Cu": 97, "Al": 118}, "rms_displacement_along_one_axis_at_298_K_Å": {"Y": 0.069, "Cu": 0.083, "Al": 0.08}, "rms_displacement_along_one_axis_at_0_K_Å": {"Y": 0.037, "Cu": 0.044, "Al": 0.052}, "rms_displacement_by_axis_at_298_K_Å": {"Y": {"c": 0.071, "perpendicular to c": 0.068}, "Cu": {"c": 0.077, "perpendicular to c": 0.086}, "Al": {"c": 0.086, "perpendicular to c": 0.077}}}, "structure": {"cell": {"a": 8.743, "c": 5.094}, "sites": [["Y", "2a", 0, 0, 0], ["Cu", "8f", 0.25, 0.25, 0.25], ["Al", "8i", 0.3484, 0, 0], ["Al", "8j", 0.2806, 0.5, 0]], "relaxed_in": "r²SCAN", "starting_structure": "a calculated one from the Materials Project"}, "ground_state": {"method": "r²SCAN", "program": "dft", "energy_above_hull_meV_per_atom": 0, "magnetic_order": "none"}, "notes_on_the_results": {"notes": ["The zone's boundary is listed only where a wave doubles the cell. The softest mode there has 59% of its kinetic energy on Cu, 23% on Al and 18% on Y, and moves the atoms mostly along c. Cu moves furthest."]}, "run_times": {"this_property": ["r²SCAN single point (13 atoms, 648 k-points): 27 s on 4 vCPUs (AMD EPYC).", "r²SCAN single point, 62 runs: from 30 s (13 atoms, 648 k-points) to 6.7 min (78 atoms, 108 k-points) on 16 vCPUs (AMD EPYC), summing to 2.7 h.", "phonopy, phonon spectrum and thermal properties from given force constants (13 atoms): 2 s on 4 vCPUs (AMD EPYC).", "phonopy, phonon density of states from given force constants (13 atoms): 2 s on 4 vCPUs (AMD EPYC).", "phonopy, phonon dispersion from given force constants (13 atoms): 2 s on 4 vCPUs (AMD EPYC).", "Together these used 43 vCPU-hours."]}}